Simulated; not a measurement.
{"formula": "In2Te", "space_group": "P-3m1", "property": "electron–phonon coupling and superconductivity", "method": {"name": "Harmonic phonons and their coupling to the electrons by linear response in r²SCAN, without spin–orbit coupling, and then the isotropic Eliashberg equations, with an assumed μ* of 0.13, the conventional value (arXiv:cond-mat/9604124), which we take at the phonons' root mean square energy", "program": "dft", "known_error": "In our tests on 39 superconductors it gave 0.3 to 5.5 times the measured transition temperature, and typically 1.3 times, on 20 its λ was typically 1.5 times the value inferred from experiment, and a few metals that hardly superconduct, or don't, got transitions of up to 12 K."}, "notes": ["The mesh of phonons stands for a supercell 13 Å wide. The electrons' smearing of 0.4 eV, with which the phonons were calculated, can hide a weak charge-density wave. For the sums over the Fermi surface, the phonons and their coupling were interpolated onto a much denser mesh.", "Our own script gets the gap at 0 K, which is Δ and not 2Δ, from the isotropic transition by Mitrović's fit, the coherence length from that gap, and the penetration depth from λ and the plasma energy, as means over directions for a crystal without defects."], "caution": "Some of these results are doubtful; see the notes after them.", "structure": {"cell": {"a": 4.361, "c": 5.489}, "sites": [["In", "2d", "1/3", "2/3", 0.3312], ["Te", "1a", 0, 0, 0]], "relaxed_in": "r²SCAN+rVV10", "starting_structure": "a calculated one, made by putting other elements into a structure from the Materials Project or the Crystallography Open Database and relaxing it with the learned potential PET-OMat"}, "values": {"electron_phonon_coupling_lambda": 0.56, "lambda_by_the_element_that_moves": {"In": 0.38, "Te": 0.18}, "three_lowest_branches_share_of_lambda_percent": 46, "most_strongly_coupled_share_of_the_zone_that_gives_half_of_lambda_percent": 40, "superconducting_temperature_K": 0.89, "superconducting_temperature_at_other_mu_star_K": {"0.10": 1.4, "0.16": 0.52}, "superconducting_temperature_anisotropic_K": 0.91, "superconducting_temperature_by_mcmillans_formula_K": 1.0, "superconducting_temperature_by_allen_and_dynes_formula_K": 1.0, "superconducting_gap_meV": 0.14, "london_penetration_depth_nm": 55, "coherence_length_nm": 900, "sommerfeld_coefficient_with_phonon_enhancement_mJ_per_K2_per_mol_of_formula_units": 3.2, "states_of_both_spins_at_fermi_level_per_eV_per_atom": 0.29, "plasma_energy_eV": 4.5, "root_mean_square_fermi_speed_1e6_m_per_s": 0.91, "coupling_weighted_logarithmic_mean_phonon_energy_meV": 7.1, "coupling_weighted_root_mean_square_phonon_energy_meV": 8.5, "lambda_times_mean_square_phonon_energy_meV2": 40, "phonon_energy_below_which_half_of_lambda_lies_meV": 8.3, "highest_phonon_energy_meV": 14}, "ground_state": {"method": "r²SCAN+rVV10", "program": "dft", "energy_above_hull_meV_per_atom": 24, "magnetic_order": "none"}, "notes_on_the_results": {"notes": ["The values aren't for the structure given, but for the one to which it relaxes again in r²SCAN without dispersion forces, where its volume is 3.4% larger.", "The anisotropic transition temperature is from equations that let the gap vary over the Fermi surface, and follow the density of states away from the Fermi level. At a quarter of that temperature, the middle 90% of the states at the Fermi level have gaps of 0.125 to 0.162 meV, a spread of 27% of their mean. With a transition under 1 K, that spread is unsure, and isn't among the values.", "With an eighth of the points on the mesh for the Fermi surface, λ comes out within 1%, and the transition within 0.1 K. The full mesh's density of states is within 3% of the converged one. The phonons' own mesh wasn't refined. At q = (0.5, 0, 0) and q = (0.5, 0, 0.5) in the reciprocal axes of the cell that is given, where a distortion would double the primitive cell, the phonons are merely interpolated, so an instability there could be missed."]}, "run_times": {"this_property": ["r²SCAN single point (3 atoms, 135 k-points): 6 s on 4 vCPUs (Intel Xeon).", "r²SCAN relaxation (3 atoms, 525 k-points, 6 steps): 12 s on 4 vCPUs (Intel Xeon).", "r²SCAN relaxation (3 atoms, 2,304 k-points, 4 steps): 25 s on 16 vCPUs (Intel Xeon).", "r²SCAN DFPT electron–phonon coupling with its ground state, Boltzmann resistivity and Eliashberg equations (3 atoms, 486 k-points, 18-point q-mesh, 9,216-point fine k- and q-mesh): 22 min on 16 vCPUs (Intel Xeon).", "Together these used 6.0 vCPU-hours."]}}